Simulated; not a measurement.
{"formula": "CuTi(PO4)2", "space_group": "P1", "property": "magnetic ground state among collinear orders", "method": {"name": "r²SCAN+U (U = 3 eV on Cu and 1.4 eV on Ti)", "program": "dft", "known_error": "It can choose the wrong order, or give one to a crystal that really has none, and on three antiferromagnets of divalent Cu in our tests, r²SCAN with a U made the strongest coupling 1.3 to 1.9 times the measured one. Its competing phases and elements may have used any of our builds. Put on one zero, their energies agreed within 0.13 meV per atom in nine of ten, but about one magnetic run in fifty ended in another state."}, "notes": ["The moments are spins alone, and a site's is that within a sphere whose radius is about 0.4 of its atom's shortest bond.", "A label such as Cu1 counts that element's sites, in the structure's order.", "In our tests on ten oxides and oxychlorides of divalent Cu, the gap in r²SCAN with a U missed measured ones by 0.4 eV on average, and was from 1.0 too narrow to 0.4 too wide.", "With a U, an order of the d orbitals can distort a crystal far more than it really does."], "caution": "Some of these results are doubtful; see the notes after them.", "structure": {"cell": {"a": 8.256, "b": 8.312, "c": 8.538, "alpha": 117.52, "beta": 92.52, "gamma": 117.96}, "sites": [["Cu", "1a", 0, 0, 0], ["Cu", "1a", 0.1314, 0.704, 0.8443], ["Cu", "1a", 0.4976, 0.0019, 0.5052], ["Ti", "1a", 0.3529, 0.2973, 0.6569], ["Ti", "1a", 0.6376, 0.7106, 0.3567], ["Ti", "1a", 0.8551, 0.2911, 0.1535], ["P", "1a", 0.0531, 0.7903, 0.5388], ["P", "1a", 0.2366, 0.4819, 0.0353], ["P", "1a", 0.4522, 0.2149, 0.2618], ["P", "1a", 0.5395, 0.8067, 0.7611], ["P", "1a", 0.7523, 0.5267, 0.9716], ["P", "1a", 0.931, 0.2136, 0.4705], ["O", "1a", 0.0151, 0.5725, 0.381], ["O", "1a", 0.0496, 0.8164, 0.7256], ["O", "1a", 0.0726, 0.2972, 0.0503], ["O", "1a", 0.1033, 0.2038, 0.5325], ["O", "1a", 0.1754, 0.6015, 0.9895], ["O", "1a", 0.255, 0.9733, 0.562], ["O", "1a", 0.2602, 0.0715, 0.1074], ["O", "1a", 0.3055, 0.3628, 0.8842], ["O", "1a", 0.3923, 0.6444, 0.2313], ["O", "1a", 0.3916, 0.8496, 0.8249], ["O", "1a", 0.4397, 0.1728, 0.4218], ["O", "1a", 0.4822, 0.5736, 0.6961], ["O", "1a", 0.5241, 0.4551, 0.3506], ["O", "1a", 0.564, 0.837, 0.5939], ["O", "1a", 0.5937, 0.3489, 0.7785], ["O", "1a", 0.6144, 0.1912, 0.1943], ["O", "1a", 0.6701, 0.6195, 0.1217], ["O", "1a", 0.7294, 0.014, 0.43], ["O", "1a", 0.7406, 0.9672, 0.9207], ["O", "1a", 0.8179, 0.4058, 0.0213], ["O", "1a", 0.8939, 0.815, 0.4754], ["O", "1a", 0.912, 0.7142, 0.9672], ["O", "1a", 0.9339, 0.1825, 0.278], ["O", "1a", 0.9381, 0.4092, 0.6109]], "relaxed_in": "r²SCAN+U (U = 3 eV on Cu and 1.4 eV on Ti)", "starting_structure": "a calculated one from the Alexandria database"}, "values": {"magnetic_order": "ferrimagnetic", "kind_of_order_is_decided_in_this_method": false, "net_moment_μB_per_formula_unit": 0.33, "magnetisation_T": 0.027, "site_moments_μB": {"Cu1": 0.79, "Cu2": -0.79, "Cu3": 0.76, "O6": 0.04, "O11": 0.04, "O19": 0.04, "O3": 0.04, "O18": 0.05, "O14": 0.04, "O2": -0.04, "O7": 0.03}, "list_of_orders": [{"order": "spins opposed in none of the Cu1–Cu2 pairs at 2.93 Å, none of the Cu2–Cu3 pairs at 4.90 Å, none at 5.07 Å and all of the Cu1–Cu3 pairs at 5.80 Å", "energy_meV_per_magnetic_atom": -1.4}, {"order": "spins opposed in none of the Cu1–Cu2 pairs at 2.93 Å, none of the Cu2–Cu3 pairs at 4.90 Å, all at 5.07 Å and all of the Cu1–Cu3 pairs at 5.80 Å", "energy_meV_per_magnetic_atom": -1.3}, {"order": "spins opposed in none of the Cu1–Cu2 pairs at 2.93 Å, all of the Cu2–Cu3 pairs at 4.90 Å, none at 5.07 Å and none of the Cu1–Cu3 pairs at 5.80 Å", "energy_meV_per_magnetic_atom": -1.3}, {"order": "spins opposed in all of the Cu1–Cu2 pairs at 2.93 Å, none of the Cu2–Cu3 pairs at 4.90 Å, all at 5.07 Å and all of the Cu1–Cu3 pairs at 5.80 Å", "energy_meV_per_magnetic_atom": -0.9}, {"order": "the ground state's order (spins opposed in all of the Cu1–Cu2 pairs at 2.93 Å, all of the Cu2–Cu3 pairs at 4.90 Å, all at 5.07 Å and none of the Cu1–Cu3 pairs at 5.80 Å)", "energy_meV_per_magnetic_atom": -0.8}, {"order": "parallel spins", "energy_meV_per_magnetic_atom": 0}]}, "ground_state": {"method": "r²SCAN+U", "program": "dft", "energy_above_hull_meV_per_atom": 45}, "notes_on_the_results": {"notes": ["By their coarse meshes of k-points, the list's energies can be several meV off.", "The crystal's relaxation began in space group R3 with 36 atoms in the primitive cell, and didn't keep that symmetry.", "Another structure of this formula, one from the Materials Project in space group P2_1/m, lies 21 meV per atom below the crystal.", "The magnetic order is undecided, since the lowest states are too close to rank with confidence. One of them has opposed spins and no net moment, and the values are for another. Spins are opposed in all of the Cu1–Cu2 pairs at 2.93 Å.", "No state is clearly lower than this one, of those found from 33 collinear starts. The list's distances and energies, per Cu, are from rougher runs with fewer k-points, on the structure relaxed from parallel spins. With the full k-points, and relaxed only where that promised a gain, this state lies 0.8 meV per Cu below parallel spins. Relaxing this order promised next to no gain, so its structure is the one to which the parallel start relaxed. The gap depends on the order: in r²SCAN+U and on the same k-points, another state, with opposed spins and no net moment, has a gap that is 0.07 eV wider. The list leaves out further states, from −1.2 up.", "The electrons with a U may settle in several states, and this is the lowest that a search found in this cell. The orbitals with a U have less symmetry than the starting structure, and the atoms were free to follow. A run that starts from free atoms' orbitals, with high parallel spins, ends instead in a metal. That lies 15 meV per atom above the lowest state that a search of the orbitals finds, with both on a starting guess that a learned potential had relaxed and DFT hadn't."]}}